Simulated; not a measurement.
{"formula": "SrSiO3", "space_group": "P2_12_12_1", "property": "elastic stiffness", "method": {"name": "r²SCAN, from the stresses under strains of about 1% with the atoms relaxed, at 0 K", "program": "dft", "known_error": "In our tests of r²SCAN on semiconductors and insulators without moments, the bulk modulus was typically 6% from the measured one (167 crystals), and the shear modulus 4%, mostly too high (57)."}, "notes": ["The constants are the independent ones, in Voigt's notation, with x along a and y in the plane of a and b.", "The first three moduli are a polycrystal's, as Hill's means of Reuss's and Voigt's bounds, and they give the sound speeds and the Debye temperature. The hydrostatic bulk modulus is a single crystal's, in the limit of zero pressure. The minimum conductivity is Cahill's estimate of what vibrations alone would carry in the same solid fully disordered, at high temperature, and isn't the crystal's.", "An elastically stable crystal can still have unstable vibrations.", "The remaining notes are on the crystal's structure and ground state.", "The gap in r²SCAN is typically 20 to 30% too narrow, by our tests."], "caution": "The crystal's structure or ground state is in some doubt; see the notes after the results.", "values": {"bulk_modulus_GPa": 64.3, "shear_modulus_GPa": 37.6, "young_modulus_GPa": 94.3, "poisson_ratio": 0.26, "elastically_stable": true, "elastic_constants_GPa": {"C11": 124, "C12": 44.1, "C13": 31.1, "C22": 121, "C23": 36.8, "C33": 111, "C44": 26.8, "C55": 38.8, "C66": 43.9}, "density_g_per_cm3": 3.82, "hydrostatic_bulk_modulus_GPa": 64.1, "bulk_modulus_bounds_GPa": [64.1, 64.5], "shear_modulus_bounds_GPa": [36.9, 38.2], "universal_anisotropy_index": 0.18, "bulk_over_shear_modulus": 1.71, "young_moduli_along_x_y_z_GPa": [105, 98.7, 97.1], "linear_compressibilities_along_x_y_z_per_TPa": [4.87, 4.64, 6.09], "longitudinal_sound_speed_km_per_s": 5.47, "transverse_sound_speed_km_per_s": 3.13, "mean_sound_speed_km_per_s": 3.48, "debye_temperature_K": 428, "minimum_lattice_thermal_conductivity_W_per_m_K": 1.1}, "measured": ["Measured on SrSiO3 (Pm-3m): bulk modulus 211 GPa (diamond-anvil cell P-V data).", "Measured on SrSiO3 (monoclinic, C2/c): density 3.65 g/cm³."], "structure": {"cell": {"a": 4.415, "b": 5.367, "c": 11.998}, "sites": [["Sr", "4a", 0.2197, 0.1797, 0.3613], ["Si", "4a", 0.1724, 0.8109, 0.5759], ["O", "4a", 0.1947, 0.2812, 0.9521], ["O", "4a", 0.2342, 0.1035, 0.5886], ["O", "4a", 0.2519, 0.6266, 0.6761]], "relaxed_in": "r²SCAN", "starting_structure": "a calculated one from the Open Quantum Materials Database"}, "ground_state": {"method": "r²SCAN", "program": "dft", "energy_above_hull_meV_per_atom": 45, "magnetic_order": "none"}, "notes_on_the_results": {"notes": ["The remaining notes are on the crystal's structure and ground state.", "The crystal lies 45 meV per atom above another structure of this formula, a measured one (COD 2006166) in space group C2/c."]}, "run_times": {"this_property": ["r²SCAN relaxation in a fixed cell for the elastic constants, 7 runs (20 atoms, 72 k-points): from 9 s (2 steps) to 21 s (6 steps) on 16 vCPUs (AMD EPYC), summing to 2.0 min."]}}